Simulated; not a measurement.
{"formula": "SrMg2O3", "space_group": "Immm", "property": "refractive index and optical absorption", "method": {"name": "r²SCAN by independent particles, moved to HSE06's gap, without excitons, local fields, phonons or spin–orbit coupling", "program": "dft", "known_error": "In our tests on 54 crystals with direct gaps over 1.2 eV, it missed the refractive index measured below the gap by 3% on average, while Abbe numbers were about a quarter too high, and absorption near the edge was often only half the measured."}, "notes": ["The onsets rest on HSE06's gap, which is too narrow in such oxides, and leave out excitons, which lower a real edge and so take back some of that error: little of it in MgO, and more than all of it in cubic Li₂O.", "The remaining notes are on the crystal's structure and ground state.", "The gap in r²SCAN is typically 20 to 30% too narrow, by our tests."], "structure": {"cell": {"a": 3.354, "b": 4.139, "c": 10.55}, "sites": [["Sr", "2a", 0, 0, 0], ["Mg", "4i", 0, 0, 0.3104], ["O", "2c", 0.5, 0.5, 0], ["O", "4j", 0.5, 0, 0.2014]], "relaxed_in": "r²SCAN", "starting_structure": "a calculated one from the Open Quantum Materials Database"}, "values": {"refractive_index_at_long_wavelengths": 1.76, "electronic_permittivity": 3.11, "refractive_index_at_589_nm": 1.79, "refractive_index_at_589_nm_by_polarisation": {"along a": 1.81, "along b": 1.76, "along c": 1.8}, "birefringence_at_long_wavelengths": 0.044, "birefringence_at_589_nm": 0.048, "abbe_number": 45, "onset_of_direct_absorption_at_1_per_μm_eV": 5.21, "onset_above_band_gap_eV": 0.23, "onset_of_direct_absorption_at_10_per_μm_eV": 5.98, "direct_absorption_at_589_nm_per_μm": 0, "efficiency_of_an_ideal_solar_cell_0.5_μm_thick_by_direct_absorption_percent": 0.0}, "ground_state": {"method": "r²SCAN", "program": "dft", "energy_above_hull_meV_per_atom": 70, "magnetic_order": "none"}, "notes_on_the_results": {"notes": ["Every transition is moved up by 0.89 eV, which makes the least direct gap 4.98 eV, as in HSE06. That is also its band gap.", "The transition across r²SCAN's least direct gap, at Γ, is allowed: its Kane energy 2|p|²/m is 1.31 eV, as a mean over polarisations (0.00 along a, 3.9 along b and 0.00 along c).", "Some polarisation reaches 1 per μm at 5.01 eV, and at 5.69 eV all of them do, a spread of 0.68 eV. By axis, it is first reached at 5.33 eV along a, 5.01 eV along b and 5.69 eV along c.", "Up to 12 eV, the mean ε₂, smoothed, has a peak of 4.0 at 9.1 eV.", "The remaining notes are on the crystal's structure and ground state.", "The crystal's relaxation began in space group Pmmn with 12 atoms in the primitive cell, and ended within 0.03 Å of the higher symmetry of space group Immm."]}, "run_times": {"this_property": ["HSE06 single point with band energies (6 atoms, 72 k-points, bands at 1 k-point): 11 s on 16 vCPUs (AMD EPYC).", "r²SCAN single point with independent-particle optics, 2 runs (6 atoms, 240 k-points): 6 s (1 k-point for the optics, 16 empty bands) and 94 s (23 empty bands) on 4 vCPUs (AMD EPYC).", "Together these used 9.6 vCPU-minutes."]}}